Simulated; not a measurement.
{"formula": "Mg8GaAl2", "space_group": "Immm", "property": "optical response and colour of a metal", "method": {"name": "r²SCAN", "program": "dft", "known_error": "In our tests on 21 metals, its reflectance near 633 nm missed the measured one by 4 percentage points in the median, but by 19 to 28 in copper, TiN and AuAl₂, and in an earlier test by 38 in VN."}, "notes": ["The spectrum is that of independent particles, without local fields or spin–orbit coupling. The free electrons' damping isn't calculated, but taken as 0.1 eV. The transitions between bands are smeared by 0.1 eV, and their lifetimes, which would smooth peaks and dips, are left out.", "A reflectance is a flat surface's at normal incidence, and the colour is that of its mirror reflection in daylight. They and ε are means over polarisations. The film is free-standing and has that mean ε, and the sunlight is AM1.5G. The sphere is far smaller than the wavelength, and a value for a range is a mean over photon energy.", "The lowest plasmon is taken as the first energy at which ε₁ rises through zero with an ε₂ under 2, or under 5 if that zero is sharp. The strongest peak of energy loss can lie far higher. Over 8 eV ε₁ often grazes zero, so the plasmon can be many eV wide, and another zero could have counted. Its energy hasn't been tested against measurement."], "values": {"unscreened_plasma_energy_of_free_electrons_eV": 5.49, "least_unscreened_plasma_energy_over_polarisations_eV": 5.38, "polarisation_of_plasmon_and_onset": "none, as they are those of the mean ε", "lowest_plasmon_eV": 12.12, "interband_onset_eV": null, "reflectance_percent": {"450 nm": 83, "550 nm": 82, "633 nm": 80, "650 nm": 80}, "permittivity_at_633_nm": {"ε1": -34, "ε2": 37}, "interband_ε2": {"0.5 eV": 77, "0.75 eV": 36, "1 eV": 27, "1.25 eV": 47, "1.5 eV": 79, "2 eV": 34, "3 eV": 7.7, "5 eV": 1.2}, "plasmonic_quality_−ε1/ε2_at_633_nm": 0.92, "colour_CIELAB": {"L*": 92, "a*": -1, "b*": -1, "C*": 1}, "sunlight_absorbed_by_an_opaque_piece_percent": 23, "daylight_through_a_10_nm_film_percent": 11, "width_of_hyperbolic_range_eV": 0.0, "absorption_of_a_small_sphere_in_water_um2_per_um3": {"400 to 700 nm": 5.8, "700 to 1350 nm": 2.5}, "mean_interband_ε2_from_800_to_2500_nm": 48}, "structure": {"cell": {"a": 4.848, "b": 6.568, "c": 14.417}, "sites": [["Mg", "4g", 0, 0.2615, 0], ["Mg", "4i", 0, 0, 0.1783], ["Mg", "8l", 0, 0.2361, 0.3544], ["Ga", "2b", 0, 0.5, 0.5], ["Al", "4j", 0.5, 0, 0.3197]], "relaxed_in": "r²SCAN", "starting_structure": "a calculated one from the Alexandria database"}, "ground_state": {"method": "r²SCAN", "program": "dft", "energy_above_hull_meV_per_atom": 44, "magnetic_order": "none"}, "notes_on_the_results": {"notes": ["The free electrons' plasma energy is 5.49 eV (5.7 along a, 5.4 along b and 5.4 along c). The mean ε₁ first rises through zero at 1.02 eV, but with an ε₂ of 30 that is too damped to count as a plasmon. The lowest zero that is sharp, or has little loss, is the plasmon at 12.12 eV.", "Up to 8 eV, the mean ε₂ of the transitions between bands has a local peak of 81 at 1.5 eV. It is already over 1 at 0.3 eV, the lowest energy that is looked at, so no onset is given. A clear window, in which it stays under 1 just above the plasmon, is looked for only where the plasmon lies under 5 eV.", "At 633 nm, depending on the polarisation, it reflects 82% along a, 78% along b and 80% along c, a contrast of 5 points by the unrounded values.", "Between 0.5 and 5 eV, a small sphere of it in water absorbs with its most prominent peak at 1.01 eV, where its cross-section for each volume is 3.7 μm² per μm³ and ε is −3.9 + 25i for the polarisation that absorbs most. By 5 eV that cross-section has risen further, to 115. The sphere's plasmon needs ε₁ near −3.5 and a small ε₂.", "From 1.42 eV to 1.49 eV, ε₁ is negative for one polarisation and positive for another. But to count as hyperbolic it has to be larger in size than ε₂ in both, and no such range is 0.05 eV wide. Within that stretch it comes nearest at 1.46 eV, where ε is −8.7 + 79i along a, 7.0 + 73i along b and 1.7 + 93i along c."]}, "run_times": {"this_property": ["r²SCAN single point with independent-particle optics (11 atoms, 243 k-points, 119 bands, k·p interpolation between the k-points): 70 s on 4 vCPUs (AMD EPYC)."]}}